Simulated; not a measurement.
{"formula": "Ba4NiTa10O30", "space_group": "C2", "property": "Bader charges", "method": {"name": "r²SCAN+U (U = 2.4 eV on Ni), with Bader's analysis of the density", "program": "our DFT code", "known_error": "In our tests on over 100 crystals, our DFT code's and VASP's mean charges of an element differed by 0.01 e in the median, and by about 0.3 e at most, in perchlorates, where our DFT code's match a calculation with all the electrons."}, "notes": ["Sites are numbered by element in the order of the structure's list, and are given only where an element's atoms differ by 0.05 e or more.", "A Bader charge is not an oxidation state: in a salt it's usually smaller, and in an alloy it also counts how the atoms share the space.", "Our own script averages the atoms' charges, and gives any maximum of the density on a bond between two like atoms of a non-metal or metalloid to those atoms.", "The values leave out spin–orbit coupling.", "The remaining notes are on the crystal's structure and ground state.", "In our tests on oxides of divalent Mn or Ni, the gap in r²SCAN with a U was mostly too narrow, by up to 1.8 eV.", "r²SCAN+U can choose the wrong magnetic order, or give one to a crystal that really has none.", "With a U, an order of the d orbitals can distort a crystal far more than it really does."], "caution": "The crystal's structure or ground state is in some doubt; see the notes after the results.", "values": {"mean_charges_e": {"Ba": 1.65, "Ni": 1.36, "Ta": 3.06, "O": -1.29}, "charges_of_unlike_sites_e": {"O1": -1.28, "O2": -1.27, "O3": -1.32, "O4": -1.34, "O5": -1.3, "O6": -1.29, "O7": -1.26, "O8": -1.29, "O9": -1.29, "O10": -1.3, "O11": -1.25, "O12": -1.26, "O13": -1.29, "O14": -1.25, "O15": -1.28, "O16": -1.28}, "mean_basin_volumes_Å3": {"Ba": 22.7, "Ni": 10.0, "Ta": 9.0, "O": 13.7}}, "structure": {"cell": {"a": 12.816, "b": 15.197, "c": 7.797, "beta": 127.18}, "sites": [["Ba", "2a", 0, 0, 0], ["Ba", "2a", 0, 0.4093, 0], ["Ba", "2b", 0, 0.0133, 0.5], ["Ba", "2b", 0, 0.4195, 0.5], ["Ni", "2a", 0, 0.7372, 0], ["Ta", "4c", 0.0001, 0.2085, 0.7493], ["Ta", "4c", 0.1821, 0.5868, 0.9352], ["Ta", "4c", 0.1846, 0.5848, 0.4365], ["Ta", "4c", 0.1865, 0.8383, 0.9361], ["Ta", "4c", 0.1868, 0.8367, 0.4401], ["O", "2a", 0, 0.2267, 0], ["O", "2b", 0, 0.1895, 0.5], ["O", "4c", 0.0002, 0.8742, 0.2852], ["O", "4c", 0.0006, 0.537, 0.2355], ["O", "4c", 0.1279, 0.1114, 0.3583], ["O", "4c", 0.1293, 0.3022, 0.4068], ["O", "4c", 0.1296, 0.7067, 0.9201], ["O", "4c", 0.1324, 0.1141, 0.9029], ["O", "4c", 0.1321, 0.301, 0.8519], ["O", "4c", 0.1388, 0.8377, 0.142], ["O", "4c", 0.1406, 0.7051, 0.3596], ["O", "4c", 0.1648, 0.5797, 0.666], ["O", "4c", 0.1991, 0.5616, 0.1987], ["O", "4c", 0.2053, 0.8311, 0.707], ["O", "4c", 0.2462, 0.9555, 0.0164], ["O", "4c", 0.2469, 0.9547, 0.4784]], "relaxed_in": "r²SCAN+U (U = 2.4 eV on Ni)", "starting_structure": "a calculated one from the Materials Project"}, "ground_state": {"method": "r²SCAN+U", "program": "our DFT code", "energy_above_hull_meV_per_atom": 25, "magnetic_order": "ferromagnetic", "kind_of_order_is_decided_in_this_method": false}, "notes_on_the_results": {"notes": ["The remaining notes are on the crystal's structure and ground state.", "The crystal's relaxation began in space group Imm2 with 45 atoms in the primitive cell, and didn't keep that symmetry.", "The magnetic order is undecided, since the lowest states are too close to rank with confidence. The spins lie 7.8 Å or more apart and hardly couple, so they would be paramagnetic at all but the lowest temperatures.", "The gap depends on the order: in r²SCAN+U and on the same k-points, another state, with opposed spins and no net moment, has a gap that is 0.08 eV wider."]}, "run_times": {"this_property": ["Our DFT code, r²SCAN+U single point with Bader charges (45 atoms, 72 k-points, spin-polarised): 4.1 min on 16 vCPUs (AMD EPYC)."]}}